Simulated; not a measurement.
{"formula": "Tl2Ag2F7", "space_group": "Cmmm", "property": "optical response and colour of a metal", "method": {"name": "r²SCAN", "program": "dft", "known_error": "In our tests on 21 metals, its reflectance near 633 nm missed the measured one by 4 percentage points in the median, but by 19 to 28 in copper, TiN and AuAl₂, and in an earlier test by 38 in VN."}, "notes": ["The spectrum is that of independent particles, without local fields or spin–orbit coupling. The free electrons' damping isn't calculated, but taken as 0.1 eV. The transitions between bands are smeared by 0.1 eV, and their lifetimes, which would smooth peaks and dips, are left out.", "A reflectance is a flat surface's at normal incidence, and the colour is that of its mirror reflection in daylight. They and ε are means over polarisations. The film is free-standing and has that mean ε, and the sunlight is AM1.5G. The sphere is far smaller than the wavelength, and a value for a range is a mean over photon energy. The dip is the lowest clear local minimum from 390 to 750 nm, and its place is only rough.", "The lowest plasmon is taken as the first energy at which ε₁ rises through zero with an ε₂ under 2, or under 5 if that zero is sharp. The strongest peak of energy loss can lie far higher."], "caution": "The crystal's structure or ground state is in some doubt; see the notes after the results.", "structure": {"cell": {"a": 7.337, "b": 8.215, "c": 5.562}, "sites": [["Tl", "4i", 0, 0.2753, 0], ["Ag", "4h", 0.2169, 0, 0.5], ["F", "2a", 0, 0, 0], ["F", "4l", 0, 0.5, 0.239], ["F", "8m", 0.25, 0.25, 0.2493]], "relaxed_in": "r²SCAN", "starting_structure": "a calculated one from the Alexandria database"}, "values": {"unscreened_plasma_energy_of_free_electrons_eV": 2.58, "least_unscreened_plasma_energy_over_polarisations_eV": 1.41, "polarisation_of_plasmon_and_onset": "along b", "lowest_plasmon_eV": 1.82, "interband_onset_eV": 4.67, "width_of_clear_window_above_plasmon_eV": 2.85, "reflectance_percent": {"450 nm": 5, "550 nm": 9, "633 nm": 12, "650 nm": 12}, "permittivity_at_633_nm": {"ε1": 2.9, "ε2": 2.0}, "dip_in_reflectance": {"wavelength_nm": 420, "reflectance_percent": 4}, "interband_ε2": {"0.5 eV": 0.39, "0.75 eV": 0.42, "1 eV": 0.31, "1.25 eV": 0.27, "1.5 eV": 0.28, "2 eV": 2.2, "3 eV": 0.58, "5 eV": 1.3}, "colour_CIELAB": {"L*": 37, "a*": 5, "b*": 17, "C*": 18}, "sunlight_absorbed_by_an_opaque_piece_percent": 72, "daylight_through_a_10_nm_film_percent": 83, "width_of_hyperbolic_range_eV": 0.79, "absorption_of_a_small_sphere_in_water_um2_per_um3": {"400 to 700 nm": 8.7, "700 to 1350 nm": 23}, "mean_interband_ε2_from_800_to_2500_nm": 0.34}, "ground_state": {"method": "r²SCAN", "program": "dft", "energy_above_hull_meV_per_atom": 75, "magnetic_order": "none"}, "notes_on_the_results": {"notes": ["The free electrons' plasma energy is 2.58 eV (2.8 along a, 3.2 along b and 1.4 along c). The plasmon is given for light polarised along b, where the crystal conducts best. With the transitions between bands, the lowest plasmon lies at 1.82 eV, where that polarisation's ε₁ rises through zero and ε₂, with the free electrons' part, is 0.84. By axis, the lowest plasmons are: 1.51 eV along a, 1.82 eV along b and 0.69 eV along c.", "Up to 8 eV, the mean ε₂ of the transitions between bands has local peaks of 0.47 at 0.6 eV, 2.4 at 2.1 eV, 1.2 at 4.1 eV and 2.5 at 6.5 eV. For light polarised along b, the ε₂ of the transitions between bands first reaches 1 at 4.67 eV. It stays under 1 from the plasmon up to 4.67 eV, which is a clear window of 2.85 eV.", "At 633 nm, by axis, ε is 1.6 + 0.44i along a, 0.36 + 0.77i along b and 6.8 + 4.9i along c. Depending on the polarisation, it reflects 2% along a, 9% along b and 26% along c, a contrast of 24 points.", "Between 0.5 and 5 eV, a small sphere of it in water absorbs with its most prominent peak at 1.09 eV, where its cross-section for each volume is 60 μm² per μm³ and ε is −3.4 + 0.80i for the polarisation that absorbs most. The sphere's plasmon needs ε₁ near −3.5 and a small ε₂.", "From 0.74 eV to 1.53 eV the crystal is hyperbolic: ε₁ is negative for one polarisation and positive for another, and in both larger in size than ε₂. The loss matters least at 0.88 eV, where ε is −6.9 + 1.5i along a, −9.4 + 2.2i along b and 1.7 + 0.30i along c. Its lower end is set by the positive ε₁, and just beyond it ε is 0.48 + 0.51i along c. Its upper end is set by the negative ε₁, and just beyond it ε is −1.0 + 1.0i along b.", "The remaining notes are on the crystal's structure and ground state.", "The crystal's relaxation began in space group C2/m with 11 atoms in the primitive cell, and ended within 0.03 Å of the higher symmetry of space group Cmmm.", "In our runs, under 1% of the halogen-rich crystals that began from a measured structure were metals without moments. So the real crystal may distort, split its valences or take moments, and have a gap, though HSE06 seldom opened one in such a metal's own structure."]}, "run_times": {"this_property": ["r²SCAN single point with independent-particle optics (11 atoms, 360 k-points, 180-point k-mesh for the optics, 109 bands, k·p interpolation between the k-points): 32 s on 16 vCPUs (Intel Xeon)."]}}